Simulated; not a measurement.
{"formula": "Y2O3", "space_group": "C2/m", "property": "point defect", "of": {"defect": "interstitial Li"}, "method": {"name": "HSE06 supercell at one k-point, with the atoms held where r²SCAN left them after a search in PBEsol, and corrected for its size", "program": "VASP 6.6.1, with our DFT code for the band gap and the permittivities, and pydefect 0.10.1 for the correction", "known_error": "This sort of defect wasn't checked systematically, but donors' levels deeper than 0.1 eV were 0.3 eV from measured ones on average, and anion vacancies' 0.5 eV."}, "notes": ["Charges from +1 to −1 were calculated, in a supercell of 75 atoms whose images lie 10.2 Å apart. There, at one mean-value k-point, away from Γ, VASP relaxed ten defect structures with PBEsol, and then, with r²SCAN, the best at each charge that the defect held. A relaxation stops, often at its first step in the second functional, once it is predicted to gain under 4 meV more in the first or 8 meV in the second, and that gain is counted. One that runs out of steps may have up to 50 meV left. The size correction (after Kumagai and Oba) uses a static permittivity of 17 to 26 by axis.", "Each charge's spin was chosen in PBEsol, at a k-point that splits degenerate levels, so a higher one may be the true one. Only its likeliest places were calculated, so a lower one may have been missed. Only the nearest neighbours are listed, so longer bonds may be left out.", "The remaining notes are on the crystal's structure and ground state.", "A real form can lie above another if it is made at high pressure or temperature. DFT can also misrank two forms, as r²SCAN puts rutile above anatase, and hcp Co above bcc.", "The gap in r²SCAN is typically 20 to 30% too narrow, by our tests."], "caution": "Some of these results are doubtful; see the notes after them.", "values": {"host_band_gap_eV": 5.61, "stable_charges": [1], "further_charges_may_be_stable": true, "transition_levels": []}, "structure": {"cell": {"a": 13.947, "b": 3.489, "c": 8.613, "beta": 100.2}, "sites": [["Y", "4i", 0.1353, 0, 0.4875], ["Y", "4i", 0.1906, 0, 0.137], ["Y", "4i", 0.4671, 0, 0.1866], ["O", "2a", 0, 0, 0], ["O", "4i", 0.0291, 0, 0.6569], ["O", "4i", 0.2934, 0, 0.3767], ["O", "4i", 0.3254, 0, 0.0302], ["O", "4i", 0.3724, 0, 0.7177]], "relaxed_in": "r²SCAN", "starting_structure": "a calculated one from the Materials Project"}, "ground_state": {"method": "r²SCAN", "program": "our DFT code", "energy_above_hull_meV_per_atom": 34, "magnetic_order": "none"}, "notes_on_the_results": {"notes": ["VASP then ran HSE06 on two of the defect's structures and on the perfect cell, with the atoms held. Those are the states that were stable in r²SCAN or might become so, and the hybrid hasn't tested any other charge. The valence-band top is the perfect cell's highest level, moved by r²SCAN's step from its k-point to the true top, and the gap of 5.6 eV is HSE06's by our DFT code.", "The study in r²SCAN has these doubts. A charge more negative than 0 would be unusual for this defect, and isn't counted. Whether a charge more negative than +1 is stable isn't known, since that turns on an energy that this method can't give. The hybrid ran only on its structures, so a level beside a charge of −1 isn't settled here either.", "As the Fermi level rises through the gap, the defect's charge seems to go from +1 to −1. (+1/−1) isn't settled: at a charge of 0, the search for a trapped electron found only one that has at most a quarter of its orbital on any one atom, and whose depth this method can't give. Whatever that state's energy, the charges +1 and −1 cross 5.53 eV above the valence-band top and 0.07 eV below the conduction-band bottom, so the donor level is at least that deep. The charge of −1 may not be stable at all, since the state at a charge of 0 may lie lower.", "Counting from the valence-band top, the study from r²SCAN's energies, in the same gap, has (+1/−1) unsettled at 5.48 eV. Not all of that study's levels are settled.", "At a charge of +1, it has 5 O at 1.92 to 2.30 Å. At a charge of −1, with two unpaired electrons and 60% of the atoms' spin on five Y and one Li, it has 4 O at 2.01 to 2.09 Å.", "At a charge of −1 the defect has more electrons than its kind usually holds. The extra electrons may be trapped on the host's atoms beside it, and no run shows whether they would be lower if trapped far away.", "HSE06 often makes so wide a gap too narrow, by a few tenths of an eV or, in the widest, by over 2 eV, so levels may lie further from one edge or both than is given, and one just inside the true gap may be missed.", "The remaining notes are on the crystal's structure and ground state.", "The crystal lies 34 meV per atom above another structure of this formula, a measured one (COD 1513300) in space group Ia-3."]}, "run_times": {"this_property": ["Our DFT code, r²SCAN single point (15 atoms, 60 k-points): 8 s on 4 vCPUs (AMD EPYC).", "Our DFT code, HSE06 single point with band energies (15 atoms, 36 k-points, bands at 3 k-points): 51 s on 16 vCPUs (AMD EPYC).", "Our DFT code, r²SCAN single point with band energies (15 atoms, 108 k-points, bands at 4 k-points): 9 s on 4 vCPUs (AMD EPYC).", "Our DFT code, r²SCAN DFPT Γ-point phonons, permittivity and Born charges with their ground state (15 atoms, 60 k-points, further k-points of its own for the field's response): 31 s on 16 vCPUs (Intel Xeon).", "pydefect, finite-size charge corrections, 18 runs: 2 to 4 s each on 4 vCPUs, summing to 46 s.", "Its runs, timed or not, include those on the perfect crystal, and the semilocal search for the defect's structures."]}}